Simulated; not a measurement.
{"material": "amorphous Si₀.₈La₀.₂O₁.₉ on 4H-SiC", "family": "amorphous insulators on GaN and silicon carbide", "design": {"channel": "4H-SiC", "host": "Si", "guest": "La", "share": 0.2, "nitrogen": 0}, "what": "one periodic stack of amorphous Si₀.₈La₀.₂O₁.₉ and 4H-SiC(0001), with two interfaces", "formula": "La8C120H24O88Si152", "method": "Quenched from the melt with the learned potential PET-MAD, and partly relaxed in r²SCAN with the channel's inner planes held. The barriers use this stack's line-up, HSE06 edges for the channel, and dielectric-dependent PBE0 edges for the vibrating glass. The channel is two mirrored halves, whose backs are capped with hydrogen and face each other across a gap.", "check_against_measurements": {"summary": "Barriers for holes were compared with 18 photoemission values from three groups, mostly of simple oxides on GaN. A change of insulator within one group's values was 0.63 eV off, against 1.03 eV for predicting no change, but among the metal oxides alone it was hardly better than predicting no change. Barriers for electrons failed the same check (1.6 eV off, no better than no change), and oxynitrides, the interface's own dipole and the other properties are unchecked.", "properties": {"barrier for holes": {"bar": "missed, with an error in a change of 0.63 eV, where 0.5 was allowed and predicting no change gives 1.03", "least_change_taken_as_resolved": "0.65 eV"}}, "failed": {"barrier for electrons": "an error in a change of 1.63 eV, against a bar of 0.50 and 1.60 for predicting no change"}}, "caveats": ["The hybrid's gaps of these glasses can miss those of real films by about 2 eV either way. Silica's is 9.9 eV against a measured 8.9 (Afanas'ev and Stesmans, 2000), and MgO's barriers on GaN are 2.3 eV for holes and 0.1 for electrons, against a measured 1.2 and 2.8 (Supardan and colleagues, 2019)."], "caution": "Some of these results are doubtful; see the notes after them.", "against_photoemission": "This very pair wasn't compared. In the check's SiO₂ on 4H-SiC, the insulator's conduction edge over the channel's valence edge is 0.13 eV above one group's measured value, and the barrier for holes is 0.88 eV above one group's measured value. This design may miss by another amount.", "quench_ps": 13.8, "barriers_ev": {"electrons": 1.635, "holes": 3.397}, "r2scan_gap_at_one_k_point_ev": 3.002, "largest_force_left_ev_angstrom": 0.076, "structure_from_learned_potential": {"lattice_angstrom": [[9.228, 5.328, 0.0], [-9.228, 5.328, 0.0], [0.0, 0.0, 48.737]], "sites_fractional": [["Si", 0.0011, 0.5023, 0.5615], ["Si", 0.1659, 0.8321, 0.5619], ["Si", 0.9982, 0.0013, 0.5619], ["Si", 0.163, 0.3313, 0.5629], ["Si", 0.3304, 0.6677, 0.5622], ["Si", 0.3349, 0.1692, 0.5627], ["Si", 0.5031, 0.5051, 0.5624], ["Si", 0.667, 0.8335, 0.5614], ["Si", 0.4995, 0.0049, 0.5636], ["Si", 0.6654, 0.3345, 0.5624], ["Si", 0.8297, 0.6682, 0.5624], ["Si", 0.8323, 0.1666, 0.5612], ["C", 0.1662, 0.6675, 0.5479], ["C", 0.3323, 0.0011, 0.5498], ["C", 0.1677, 0.1675, 0.5497], ["C", 0.3317, 0.4996, 0.5508], ["C", 0.499, 0.8365, 0.5508], ["C", 0.4998, 0.336, 0.5495], ["C", 0.6661, 0.6679, 0.5478], ["C", 0.8322, 0.0004, 0.5485], ["C", 0.666, 0.1679, 0.5495], ["C", 0.8325, 0.5011, 0.5503], ["C", 0.9993, 0.8342, 0.5502], ["C", 0.9995, 0.3346, 0.5491], ["Si", 0.1667, 0.6668, 0.5101], ["Si", 0.3332, 0.0001, 0.5109], ["Si", 0.1672, 0.1669, 0.5108], ["Si", 0.3328, 0.4996, 0.5111], ["Si", 0.4996, 0.8343, 0.5111], ["Si", 0.4999, 0.334, 0.5107], ["Si", 0.6666, 0.6667, 0.5101], ["Si", 0.833, 0.9998, 0.5102], ["Si", 0.6664, 0.1666, 0.5107], ["Si", 0.8328, 0.5001, 0.5109], ["Si", 0.9997, 0.8335, 0.5109], ["Si", 0.0002, 0.3337, 0.5105], ["C", 0.1667, 0.5, 0.4978], ["C", 0.3333, 0.8333, 0.4978], ["C", 0.1667, 1.0, 0.4978], ["C", 0.3333, 0.3333, 0.4978], ["C", 0.5, 0.6667, 0.4978], ["C", 0.5, 0.1667, 0.4978], ["C", 0.6667, 0.5, 0.4978], ["C", 0.8333, 0.8333, 0.4978], ["C", 0.6667, 1.0, 0.4978], ["C", 0.8333, 0.3333, 0.4978], ["C", 0.0, 0.6667, 0.4978], ["C", 0.0, 0.1667, 0.4978], ["Si", 0.1667, 0.5, 0.459], ["Si", 0.3333, 0.8333, 0.459], ["Si", 0.1667, 1.0, 0.459], ["Si", 0.3333, 0.3333, 0.459], ["Si", 0.5, 0.6667, 0.459], ["Si", 0.5, 0.1667, 0.459], ["Si", 0.6667, 0.5, 0.459], ["Si", 0.8333, 0.8333, 0.459], ["Si", 0.6667, 1.0, 0.459], ["Si", 0.8333, 0.3333, 0.459], ["Si", 0.0, 0.6667, 0.459], ["Si", 0.0, 0.1667, 0.459], ["C", 0.1667, 0.6667, 0.446], ["C", 0.3333, 0.0, 0.446], ["C", 0.1667, 0.1667, 0.446], ["C", 0.3333, 0.5, 0.446], ["C", 0.5, 0.8333, 0.446], ["C", 0.5, 0.3333, 0.446], ["C", 0.6667, 0.6667, 0.446], ["C", 0.8333, 0.0, 0.446], ["C", 0.6667, 0.1667, 0.446], ["C", 0.8333, 0.5, 0.446], ["C", 0.0, 0.8333, 0.446], ["C", 0.0, 0.3333, 0.446], ["Si", 0.1667, 0.6667, 0.4073], ["Si", 0.3333, 0.0, 0.4073], ["Si", 0.1667, 0.1667, 0.4073], ["Si", 0.3333, 0.5, 0.4073], ["Si", 0.5, 0.8333, 0.4073], ["Si", 0.5, 0.3333, 0.4073], ["Si", 0.6667, 0.6667, 0.4073], ["Si", 0.8333, 0.0, 0.4073], ["Si", 0.6667, 0.1667, 0.4073], ["Si", 0.8333, 0.5, 0.4073], ["Si", 0.0, 0.8333, 0.4073], ["Si", 0.0, 0.3333, 0.4073], ["C", 1.0, 0.5, 0.3945], ["C", 0.1667, 0.8333, 0.3945], ["C", 0.0, 0.0, 0.3945], ["C", 0.1667, 0.3333, 0.3945], ["C", 0.3333, 0.6667, 0.3945], ["C", 0.3333, 0.1667, 0.3945], ["C", 0.5, 0.5, 0.3945], ["C", 0.6667, 0.8333, 0.3945], ["C", 0.5, 1.0, 0.3945], ["C", 0.6667, 0.3333, 0.3945], ["C", 0.8333, 0.6667, 0.3945], ["C", 0.8333, 0.1667, 0.3945], ["Si", 1.0, 0.5, 0.3556], ["Si", 0.1667, 0.8333, 0.3556], ["Si", 0.0, 0.0, 0.3556], ["Si", 0.1667, 0.3333, 0.3556], ["Si", 0.3333, 0.6667, 0.3556], ["Si", 0.3333, 0.1667, 0.3556], ["Si", 0.5, 0.5, 0.3556], ["Si", 0.6667, 0.8333, 0.3556], ["Si", 0.5, 1.0, 0.3556], ["Si", 0.6667, 0.3333, 0.3556], ["Si", 0.8333, 0.6667, 0.3556], ["Si", 0.8333, 0.1667, 0.3556], ["C", 0.1667, 0.6667, 0.3427], ["C", 0.3333, 0.0, 0.3427], ["C", 0.1667, 0.1667, 0.3427], ["C", 0.3333, 0.5, 0.3427], ["C", 0.5, 0.8333, 0.3427], ["C", 0.5, 0.3333, 0.3427], ["C", 0.6667, 0.6667, 0.3427], ["C", 0.8333, 0.0, 0.3427], ["C", 0.6667, 0.1667, 0.3427], ["C", 0.8333, 0.5, 0.3427], ["C", 0.0, 0.8333, 0.3427], ["C", 0.0, 0.3333, 0.3427], ["H", 0.1667, 0.6667, 0.3207], ["H", 0.3333, 0.0, 0.3207], ["H", 0.1667, 0.1667, 0.3207], ["H", 0.3333, 0.5, 0.3207], ["H", 0.5, 0.8333, 0.3207], ["H", 0.5, 0.3333, 0.3207], ["H", 0.6667, 0.6667, 0.3207], ["H", 0.8333, 0.0, 0.3207], ["H", 0.6667, 0.1667, 0.3207], ["H", 0.8333, 0.5, 0.3207], ["H", 0.0, 0.8333, 0.3207], ["H", 0.0, 0.3333, 0.3207], ["Si", 0.9957, 0.496, 0.0013], ["Si", 0.1686, 0.8366, 0.0007], ["Si", 0.0013, 0.0012, 0.0003], ["Si", 0.1621, 0.334, 0.9974], ["Si", 0.333, 0.6695, 0.9998], ["Si", 0.3332, 0.1701, 0.0016], ["Si", 0.4967, 0.5065, 0.9992], ["Si", 0.6701, 0.8317, 0.9996], ["Si", 0.509, 0.0128, 0.9987], ["Si", 0.6683, 0.3423, 0.0016], ["Si", 0.8357, 0.6627, 0.9997], ["Si", 0.8335, 0.1671, 0.0007], ["C", 0.1645, 0.6677, 0.0124], ["C", 0.3369, 0.0027, 0.0128], ["C", 0.1652, 0.1689, 0.0128], ["C", 0.3294, 0.5005, 0.0124], ["C", 0.504, 0.8392, 0.0112], ["C", 0.4979, 0.3381, 0.0124], ["C", 0.6682, 0.6655, 0.0127], ["C", 0.8344, 0.9989, 0.0126], ["C", 0.6698, 0.1737, 0.0134], ["C", 0.8352, 0.5018, 0.0148], ["C", 0.0003, 0.8342, 0.0126], ["C", 0.9999, 0.3331, 0.0133], ["Si", 0.1661, 0.6668, 0.0516], ["Si", 0.3343, 0.0002, 0.0517], ["Si", 0.166, 0.1675, 0.0516], ["Si", 0.3322, 0.4996, 0.0512], ["Si", 0.501, 0.8347, 0.0509], ["Si", 0.4994, 0.3346, 0.0516], ["Si", 0.6668, 0.6662, 0.0514], ["Si", 0.8336, 0.9994, 0.0516], ["Si", 0.6672, 0.1678, 0.0518], ["Si", 0.8337, 0.5003, 0.0525], ["Si", 0.9997, 0.8334, 0.0517], ["Si", 0.0004, 0.3334, 0.0517], ["C", 0.1667, 0.5, 0.0645], ["C", 0.3333, 0.8333, 0.0645], ["C", 0.1667, 1.0, 0.0645], ["C", 0.3333, 0.3333, 0.0645], ["C", 0.5, 0.6667, 0.0645], ["C", 0.5, 0.1667, 0.0645], ["C", 0.6667, 0.5, 0.0645], ["C", 0.8333, 0.8333, 0.0645], ["C", 0.6667, 1.0, 0.0645], ["C", 0.8333, 0.3333, 0.0645], ["C", 0.0, 0.6667, 0.0645], ["C", 0.0, 0.1667, 0.0645], ["Si", 0.1667, 0.5, 0.1033], ["Si", 0.3333, 0.8333, 0.1033], ["Si", 0.1667, 1.0, 0.1033], ["Si", 0.3333, 0.3333, 0.1033], ["Si", 0.5, 0.6667, 0.1033], ["Si", 0.5, 0.1667, 0.1033], ["Si", 0.6667, 0.5, 0.1033], ["Si", 0.8333, 0.8333, 0.1033], ["Si", 0.6667, 1.0, 0.1033], ["Si", 0.8333, 0.3333, 0.1033], ["Si", 0.0, 0.6667, 0.1033], ["Si", 0.0, 0.1667, 0.1033], ["C", 0.1667, 0.6667, 0.1163], ["C", 0.3333, 0.0, 0.1163], ["C", 0.1667, 0.1667, 0.1163], ["C", 0.3333, 0.5, 0.1163], ["C", 0.5, 0.8333, 0.1163], ["C", 0.5, 0.3333, 0.1163], ["C", 0.6667, 0.6667, 0.1163], ["C", 0.8333, 0.0, 0.1163], ["C", 0.6667, 0.1667, 0.1163], ["C", 0.8333, 0.5, 0.1163], ["C", 0.0, 0.8333, 0.1163], ["C", 0.0, 0.3333, 0.1163], ["Si", 0.1667, 0.6667, 0.155], ["Si", 0.3333, 0.0, 0.155], ["Si", 0.1667, 0.1667, 0.155], ["Si", 0.3333, 0.5, 0.155], ["Si", 0.5, 0.8333, 0.155], ["Si", 0.5, 0.3333, 0.155], ["Si", 0.6667, 0.6667, 0.155], ["Si", 0.8333, 0.0, 0.155], ["Si", 0.6667, 0.1667, 0.155], ["Si", 0.8333, 0.5, 0.155], ["Si", 0.0, 0.8333, 0.155], ["Si", 0.0, 0.3333, 0.155], ["C", 1.0, 0.5, 0.1678], ["C", 0.1667, 0.8333, 0.1678], ["C", 0.0, 0.0, 0.1678], ["C", 0.1667, 0.3333, 0.1678], ["C", 0.3333, 0.6667, 0.1678], ["C", 0.3333, 0.1667, 0.1678], ["C", 0.5, 0.5, 0.1678], ["C", 0.6667, 0.8333, 0.1678], ["C", 0.5, 1.0, 0.1678], ["C", 0.6667, 0.3333, 0.1678], ["C", 0.8333, 0.6667, 0.1678], ["C", 0.8333, 0.1667, 0.1678], ["Si", 1.0, 0.5, 0.2066], ["Si", 0.1667, 0.8333, 0.2066], ["Si", 0.0, 0.0, 0.2066], ["Si", 0.1667, 0.3333, 0.2066], ["Si", 0.3333, 0.6667, 0.2066], ["Si", 0.3333, 0.1667, 0.2066], ["Si", 0.5, 0.5, 0.2066], ["Si", 0.6667, 0.8333, 0.2066], ["Si", 0.5, 1.0, 0.2066], ["Si", 0.6667, 0.3333, 0.2066], ["Si", 0.8333, 0.6667, 0.2066], ["Si", 0.8333, 0.1667, 0.2066], ["C", 0.1667, 0.6667, 0.2196], ["C", 0.3333, 0.0, 0.2196], ["C", 0.1667, 0.1667, 0.2196], ["C", 0.3333, 0.5, 0.2196], ["C", 0.5, 0.8333, 0.2196], ["C", 0.5, 0.3333, 0.2196], ["C", 0.6667, 0.6667, 0.2196], ["C", 0.8333, 0.0, 0.2196], ["C", 0.6667, 0.1667, 0.2196], ["C", 0.8333, 0.5, 0.2196], ["C", 0.0, 0.8333, 0.2196], ["C", 0.0, 0.3333, 0.2196], ["H", 0.1667, 0.6667, 0.2415], ["H", 0.3333, 0.0, 0.2415], ["H", 0.1667, 0.1667, 0.2415], ["H", 0.3333, 0.5, 0.2415], ["H", 0.5, 0.8333, 0.2415], ["H", 0.5, 0.3333, 0.2415], ["H", 0.6667, 0.6667, 0.2415], ["H", 0.8333, 0.0, 0.2415], ["H", 0.6667, 0.1667, 0.2415], ["H", 0.8333, 0.5, 0.2415], ["H", 0.0, 0.8333, 0.2415], ["H", 0.0, 0.3333, 0.2415], ["Si", 0.8454, 0.8817, 0.7753], ["O", 0.1909, 0.7279, 0.6918], ["Si", 0.333, 0.0215, 0.9073], ["O", 0.4102, 0.9542, 0.7922], ["O", 0.5395, 0.7778, 0.7399], ["O", 0.688, 0.6113, 0.7036], ["Si", 0.6736, 0.9468, 0.7387], ["Si", 0.0455, 0.1932, 0.7866], ["O", 0.6698, 0.691, 0.6408], ["O", 0.4789, 0.1487, 0.9209], ["O", 0.9217, 0.5735, 0.9237], ["O", 0.816, 0.9301, 0.7457], ["O", 0.6678, 0.0412, 0.7651], ["O", 0.0476, 0.6202, 0.8663], ["O", 0.6467, 0.6056, 0.822], ["Si", 0.5818, 0.6991, 0.8089], ["O", 0.6534, 0.0441, 0.9198], ["O", 0.4684, 0.6085, 0.7846], ["Si", 0.0854, 0.8034, 0.6922], ["O", 0.8234, 0.6567, 0.8638], ["O", 0.1733, 0.8614, 0.9661], ["Si", 0.2558, 0.6745, 0.6668], ["O", 0.8686, 0.7444, 0.7749], ["O", 0.5276, 0.4844, 0.8689], ["O", 0.7005, 0.4095, 0.8405], ["O", 0.1546, 0.1616, 0.8595], ["O", 0.8606, 0.5058, 0.7167], ["Si", 0.5039, 0.1797, 0.6098], ["Si", 0.3057, 0.1846, 0.7993], ["Si", 0.6323, 0.8936, 0.9075], ["O", 0.2978, 0.6271, 0.8734], ["La", 0.305, 0.4009, 0.8486], ["O", 0.3431, 0.8516, 0.8439], ["O", 0.6463, 0.318, 0.5959], ["Si", 0.8308, 0.473, 0.9502], ["Si", 0.9352, 0.4639, 0.74], ["O", 0.525, 0.5309, 0.5957], ["O", 0.9931, 0.0193, 0.5951], ["Si", 0.6113, 0.1475, 0.9376], ["O", 0.0793, 0.4338, 0.8998], ["O", 0.988, 0.1606, 0.6404], ["O", 0.4548, 0.2137, 0.6946], ["O", 0.328, 0.07, 0.8759], ["La", 0.2023, 0.2971, 0.6604], ["Si", 0.4095, 0.6518, 0.7572], ["O", 0.8466, 0.1632, 0.5946], ["O", 0.9796, 0.6829, 0.8172], ["O", 0.1965, 0.2505, 0.8058], ["O", 0.6793, 0.8133, 0.9661], ["O", 0.2618, 0.528, 0.6721], ["O", 0.9744, 0.4813, 0.9673], ["O", 0.1675, 0.2773, 0.7078], ["O", 0.3583, 0.1754, 0.5966], ["O", 0.0202, 0.5218, 0.595], ["La", 0.4551, 0.9938, 0.6916], ["O", 0.8321, 0.2973, 0.7488], ["O", 0.6628, 0.0031, 0.7094], ["O", 0.3044, 0.8614, 0.9091], ["O", 0.3008, 0.7093, 0.7658], ["Si", 0.6696, 0.677, 0.6089], ["O", 0.3252, 0.6731, 0.9671], ["O", 0.7656, 0.3025, 0.9326], ["La", 0.2098, 0.0769, 0.7252], ["O", 0.7983, 0.9285, 0.907], ["Si", 0.1622, 0.6651, 0.6076], ["Si", 0.9814, 0.7038, 0.8498], ["O", 0.187, 0.0166, 0.9225], ["O", 0.4904, 0.5325, 0.9659], ["O", 0.5089, 0.1936, 0.6429], ["Si", 0.3939, 0.9851, 0.8234], ["O", 0.8496, 0.642, 0.9666], ["O", 0.4633, 0.3004, 0.8123], ["O", 0.5004, 0.0339, 0.5971], ["O", 0.1355, 0.3038, 0.5964], ["O", 0.7062, 0.4206, 0.6716], ["O", 0.8281, 0.1505, 0.9681], ["O", 0.531, 0.0541, 0.9657], ["O", 0.2652, 0.0427, 0.8237], ["O", 0.4809, 0.714, 0.8324], ["O", 0.0517, 0.8368, 0.7227], ["O", 0.6937, 0.2734, 0.7937], ["O", 0.6688, 0.8174, 0.5946], ["Si", 0.1934, 0.0391, 0.8567], ["O", 0.3346, 0.5098, 0.7379], ["Si", 0.5325, 0.3148, 0.6681], ["O", 0.1021, 0.418, 0.8446], ["O", 0.4247, 0.8003, 0.6645], ["Si", 0.1135, 0.5133, 0.8703], ["La", 0.9531, 0.2139, 0.9306], ["O", 0.0657, 0.8732, 0.8595], ["Si", 0.1797, 0.0129, 0.9557], ["O", 0.6697, 0.629, 0.9254], ["La", 0.5428, 0.6566, 0.6783], ["Si", 0.7734, 0.2037, 0.7762], ["Si", 0.4235, 0.7711, 0.858], ["Si", 0.9893, 0.7023, 0.7835], ["O", 0.306, 0.1416, 0.7693], ["O", 0.159, 0.6582, 0.64], ["O", 0.358, 0.9513, 0.7375], ["O", 0.3172, 0.1551, 0.9679], ["Si", 0.6061, 0.2807, 0.8197], ["O", 0.8094, 0.6707, 0.5956], ["O", 0.4516, 0.4038, 0.6601], ["O", 0.7134, 0.8472, 0.7968], ["O", 0.9929, 0.0216, 0.7865], ["O", 0.9094, 0.2137, 0.7945], ["O", 0.1958, 0.9659, 0.6805], ["Si", 0.1687, 0.382, 0.7315], ["La", 0.8929, 0.7726, 0.9173], ["Si", 0.5808, 0.6724, 0.9458], ["O", 0.1404, 0.3233, 0.9643], ["O", 0.5588, 0.872, 0.8769], ["Si", 0.9837, 0.1568, 0.6083], ["O", 0.5388, 0.1233, 0.8344], ["O", 0.1487, 0.8336, 0.7767], ["Si", 0.7953, 0.5606, 0.6922], ["O", 0.9364, 0.6903, 0.6764], ["O", 0.0242, 0.9986, 0.9652], ["O", 0.1644, 0.8097, 0.5954], ["O", 0.9633, 0.5589, 0.7679], ["O", 0.1091, 0.2709, 0.7578], ["La", 0.191, 0.6458, 0.9314], ["O", 0.0786, 0.4656, 0.7282], ["Si", 0.6667, 0.537, 0.8507], ["O", 0.6771, 0.3745, 0.9688], ["O", 0.5138, 0.7468, 0.9245], ["O", 0.3073, 0.6662, 0.5956], ["Si", 0.306, 0.8654, 0.7657]]}, "structure_after_r2scan": {"lattice_angstrom": [[9.228, 5.328, 0.0], [-9.228, 5.328, 0.0], [0.0, 0.0, 48.737]], "sites_fractional": [["Si", 0.0012, 0.5013, 0.5616], ["Si", 0.1663, 0.8311, 0.5622], ["Si", 0.9981, 0.0001, 0.5619], ["Si", 0.1631, 0.3302, 0.563], ["Si", 0.3309, 0.6665, 0.5621], ["Si", 0.3358, 0.1684, 0.5629], ["Si", 0.5031, 0.5039, 0.5624], ["Si", 0.6672, 0.8325, 0.5615], ["Si", 0.5001, 0.0036, 0.5633], ["Si", 0.6664, 0.3339, 0.5622], ["Si", 0.8302, 0.667, 0.5622], ["Si", 0.8325, 0.1656, 0.5614], ["C", 0.1666, 0.6668, 0.548], ["C", 0.3324, 0.0001, 0.55], ["C", 0.1683, 0.1667, 0.55], ["C", 0.3319, 0.4985, 0.5509], ["C", 0.4994, 0.8353, 0.5508], ["C", 0.5002, 0.3354, 0.5496], ["C", 0.6662, 0.667, 0.5478], ["C", 0.8322, 0.9994, 0.5486], ["C", 0.6669, 0.1671, 0.5495], ["C", 0.833, 0.5005, 0.5502], ["C", 0.9999, 0.8335, 0.5504], ["C", 0.9997, 0.3337, 0.5493], ["Si", 0.1667, 0.6667, 0.5102], ["Si", 0.333, 0.9998, 0.511], ["Si", 0.1675, 0.1668, 0.5109], ["Si", 0.3327, 0.4992, 0.5112], ["Si", 0.4997, 0.8341, 0.5111], ["Si", 0.4999, 0.3339, 0.5108], ["Si", 0.6666, 0.6665, 0.5101], ["Si", 0.8329, 0.9995, 0.5104], ["Si", 0.6667, 0.1664, 0.5107], ["Si", 0.8329, 0.4999, 0.5109], ["Si", 0.9999, 0.8334, 0.511], ["Si", 0.0002, 0.3336, 0.5106], ["C", 0.1667, 0.5, 0.4978], ["C", 0.3333, 0.8333, 0.4978], ["C", 0.1667, 1.0, 0.4978], ["C", 0.3333, 0.3333, 0.4978], ["C", 0.5, 0.6667, 0.4978], ["C", 0.5, 0.1667, 0.4978], ["C", 0.6667, 0.5, 0.4978], ["C", 0.8333, 0.8333, 0.4978], ["C", 0.6667, 1.0, 0.4978], ["C", 0.8333, 0.3333, 0.4978], ["C", 0.0, 0.6667, 0.4978], ["C", 0.0, 0.1667, 0.4978], ["Si", 0.1667, 0.5, 0.459], ["Si", 0.3333, 0.8333, 0.459], ["Si", 0.1667, 1.0, 0.459], ["Si", 0.3333, 0.3333, 0.459], ["Si", 0.5, 0.6667, 0.459], ["Si", 0.5, 0.1667, 0.459], ["Si", 0.6667, 0.5, 0.459], ["Si", 0.8333, 0.8333, 0.459], ["Si", 0.6667, 1.0, 0.459], ["Si", 0.8333, 0.3333, 0.459], ["Si", 0.0, 0.6667, 0.459], ["Si", 0.0, 0.1667, 0.459], ["C", 0.1667, 0.6667, 0.446], ["C", 0.3333, 0.0, 0.446], ["C", 0.1667, 0.1667, 0.446], ["C", 0.3333, 0.5, 0.446], ["C", 0.5, 0.8333, 0.446], ["C", 0.5, 0.3333, 0.446], ["C", 0.6667, 0.6667, 0.446], ["C", 0.8333, 0.0, 0.446], ["C", 0.6667, 0.1667, 0.446], ["C", 0.8333, 0.5, 0.446], ["C", 0.0, 0.8333, 0.446], ["C", 0.0, 0.3333, 0.446], ["Si", 0.1667, 0.6667, 0.4073], ["Si", 0.3333, 0.0, 0.4073], ["Si", 0.1667, 0.1667, 0.4073], ["Si", 0.3333, 0.5, 0.4073], ["Si", 0.5, 0.8333, 0.4073], ["Si", 0.5, 0.3333, 0.4073], ["Si", 0.6667, 0.6667, 0.4073], ["Si", 0.8333, 0.0, 0.4073], ["Si", 0.6667, 0.1667, 0.4073], ["Si", 0.8333, 0.5, 0.4073], ["Si", 0.0, 0.8333, 0.4073], ["Si", 0.0, 0.3333, 0.4073], ["C", 1.0, 0.5, 0.3945], ["C", 0.1667, 0.8333, 0.3945], ["C", 0.0, 0.0, 0.3945], ["C", 0.1667, 0.3333, 0.3945], ["C", 0.3333, 0.6667, 0.3945], ["C", 0.3333, 0.1667, 0.3945], ["C", 0.5, 0.5, 0.3945], ["C", 0.6667, 0.8333, 0.3945], ["C", 0.5, 1.0, 0.3945], ["C", 0.6667, 0.3333, 0.3945], ["C", 0.8333, 0.6667, 0.3945], ["C", 0.8333, 0.1667, 0.3945], ["Si", 1.0, 0.5, 0.3556], ["Si", 0.1667, 0.8333, 0.3556], ["Si", 0.0, 0.0, 0.3556], ["Si", 0.1667, 0.3333, 0.3556], ["Si", 0.3333, 0.6667, 0.3556], ["Si", 0.3333, 0.1667, 0.3556], ["Si", 0.5, 0.5, 0.3556], ["Si", 0.6667, 0.8333, 0.3556], ["Si", 0.5, 1.0, 0.3556], ["Si", 0.6667, 0.3333, 0.3556], ["Si", 0.8333, 0.6667, 0.3556], ["Si", 0.8333, 0.1667, 0.3556], ["C", 0.1667, 0.6667, 0.3427], ["C", 0.3333, 0.0, 0.3427], ["C", 0.1667, 0.1667, 0.3427], ["C", 0.3333, 0.5, 0.3427], ["C", 0.5, 0.8333, 0.3427], ["C", 0.5, 0.3333, 0.3427], ["C", 0.6667, 0.6667, 0.3427], ["C", 0.8333, 0.0, 0.3427], ["C", 0.6667, 0.1667, 0.3427], ["C", 0.8333, 0.5, 0.3427], ["C", 0.0, 0.8333, 0.3427], ["C", 0.0, 0.3333, 0.3427], ["H", 0.1667, 0.6667, 0.3207], ["H", 0.3333, 0.0, 0.3207], ["H", 0.1667, 0.1667, 0.3207], ["H", 0.3333, 0.5, 0.3207], ["H", 0.5, 0.8333, 0.3207], ["H", 0.5, 0.3333, 0.3207], ["H", 0.6667, 0.6667, 0.3207], ["H", 0.8333, 0.0, 0.3207], ["H", 0.6667, 0.1667, 0.3207], ["H", 0.8333, 0.5, 0.3207], ["H", 0.0, 0.8333, 0.3207], ["H", 0.0, 0.3333, 0.3207], ["Si", 0.9946, 0.4939, 0.0014], ["Si", 0.1678, 0.8348, 0.0007], ["Si", 0.0013, 0.9998, 0.0001], ["Si", 0.1616, 0.3324, 0.9977], ["Si", 0.3329, 0.6678, 0.9999], ["Si", 0.3326, 0.1678, 0.0013], ["Si", 0.4965, 0.5043, 0.9995], ["Si", 0.6694, 0.8295, 0.9995], ["Si", 0.5078, 0.0101, 0.9987], ["Si", 0.6673, 0.34, 0.0016], ["Si", 0.8354, 0.661, 0.9995], ["Si", 0.8324, 0.165, 0.0009], ["C", 0.1639, 0.6661, 0.0122], ["C", 0.3364, 0.001, 0.0127], ["C", 0.1654, 0.1676, 0.0127], ["C", 0.3294, 0.499, 0.0125], ["C", 0.5038, 0.8377, 0.0113], ["C", 0.4971, 0.3357, 0.0123], ["C", 0.6682, 0.664, 0.0127], ["C", 0.8341, 0.9971, 0.0125], ["C", 0.6687, 0.1717, 0.0134], ["C", 0.8343, 0.5001, 0.0148], ["C", 0.9996, 0.8328, 0.0125], ["C", 0.9992, 0.3314, 0.0134], ["Si", 0.1658, 0.6665, 0.0515], ["Si", 0.3343, 0.9999, 0.0516], ["Si", 0.166, 0.1672, 0.0515], ["Si", 0.3321, 0.4991, 0.0512], ["Si", 0.501, 0.8345, 0.0509], ["Si", 0.4991, 0.334, 0.0516], ["Si", 0.667, 0.6658, 0.0514], ["Si", 0.8337, 0.999, 0.0515], ["Si", 0.667, 0.1676, 0.0518], ["Si", 0.8335, 0.5, 0.0524], ["Si", 0.9994, 0.8329, 0.0515], ["Si", 0.0001, 0.333, 0.0517], ["C", 0.1667, 0.5, 0.0645], ["C", 0.3333, 0.8333, 0.0645], ["C", 0.1667, 1.0, 0.0645], ["C", 0.3333, 0.3333, 0.0645], ["C", 0.5, 0.6667, 0.0645], ["C", 0.5, 0.1667, 0.0645], ["C", 0.6667, 0.5, 0.0645], ["C", 0.8333, 0.8333, 0.0645], ["C", 0.6667, 1.0, 0.0645], ["C", 0.8333, 0.3333, 0.0645], ["C", 0.0, 0.6667, 0.0645], ["C", 0.0, 0.1667, 0.0645], ["Si", 0.1667, 0.5, 0.1033], ["Si", 0.3333, 0.8333, 0.1033], ["Si", 0.1667, 1.0, 0.1033], ["Si", 0.3333, 0.3333, 0.1033], ["Si", 0.5, 0.6667, 0.1033], ["Si", 0.5, 0.1667, 0.1033], ["Si", 0.6667, 0.5, 0.1033], ["Si", 0.8333, 0.8333, 0.1033], ["Si", 0.6667, 1.0, 0.1033], ["Si", 0.8333, 0.3333, 0.1033], ["Si", 0.0, 0.6667, 0.1033], ["Si", 0.0, 0.1667, 0.1033], ["C", 0.1667, 0.6667, 0.1163], ["C", 0.3333, 0.0, 0.1163], ["C", 0.1667, 0.1667, 0.1163], ["C", 0.3333, 0.5, 0.1163], ["C", 0.5, 0.8333, 0.1163], ["C", 0.5, 0.3333, 0.1163], ["C", 0.6667, 0.6667, 0.1163], ["C", 0.8333, 0.0, 0.1163], ["C", 0.6667, 0.1667, 0.1163], ["C", 0.8333, 0.5, 0.1163], ["C", 0.0, 0.8333, 0.1163], ["C", 0.0, 0.3333, 0.1163], ["Si", 0.1667, 0.6667, 0.155], ["Si", 0.3333, 0.0, 0.155], ["Si", 0.1667, 0.1667, 0.155], ["Si", 0.3333, 0.5, 0.155], ["Si", 0.5, 0.8333, 0.155], ["Si", 0.5, 0.3333, 0.155], ["Si", 0.6667, 0.6667, 0.155], ["Si", 0.8333, 0.0, 0.155], ["Si", 0.6667, 0.1667, 0.155], ["Si", 0.8333, 0.5, 0.155], ["Si", 0.0, 0.8333, 0.155], ["Si", 0.0, 0.3333, 0.155], ["C", 1.0, 0.5, 0.1678], ["C", 0.1667, 0.8333, 0.1678], ["C", 0.0, 0.0, 0.1678], ["C", 0.1667, 0.3333, 0.1678], ["C", 0.3333, 0.6667, 0.1678], ["C", 0.3333, 0.1667, 0.1678], ["C", 0.5, 0.5, 0.1678], ["C", 0.6667, 0.8333, 0.1678], ["C", 0.5, 1.0, 0.1678], ["C", 0.6667, 0.3333, 0.1678], ["C", 0.8333, 0.6667, 0.1678], ["C", 0.8333, 0.1667, 0.1678], ["Si", 1.0, 0.5, 0.2066], ["Si", 0.1667, 0.8333, 0.2066], ["Si", 0.0, 0.0, 0.2066], ["Si", 0.1667, 0.3333, 0.2066], ["Si", 0.3333, 0.6667, 0.2066], ["Si", 0.3333, 0.1667, 0.2066], ["Si", 0.5, 0.5, 0.2066], ["Si", 0.6667, 0.8333, 0.2066], ["Si", 0.5, 1.0, 0.2066], ["Si", 0.6667, 0.3333, 0.2066], ["Si", 0.8333, 0.6667, 0.2066], ["Si", 0.8333, 0.1667, 0.2066], ["C", 0.1667, 0.6667, 0.2196], ["C", 0.3333, 0.0, 0.2196], ["C", 0.1667, 0.1667, 0.2196], ["C", 0.3333, 0.5, 0.2196], ["C", 0.5, 0.8333, 0.2196], ["C", 0.5, 0.3333, 0.2196], ["C", 0.6667, 0.6667, 0.2196], ["C", 0.8333, 0.0, 0.2196], ["C", 0.6667, 0.1667, 0.2196], ["C", 0.8333, 0.5, 0.2196], ["C", 0.0, 0.8333, 0.2196], ["C", 0.0, 0.3333, 0.2196], ["H", 0.1667, 0.6667, 0.2415], ["H", 0.3333, 0.0, 0.2415], ["H", 0.1667, 0.1667, 0.2415], ["H", 0.3333, 0.5, 0.2415], ["H", 0.5, 0.8333, 0.2415], ["H", 0.5, 0.3333, 0.2415], ["H", 0.6667, 0.6667, 0.2415], ["H", 0.8333, 0.0, 0.2415], ["H", 0.6667, 0.1667, 0.2415], ["H", 0.8333, 0.5, 0.2415], ["H", 0.0, 0.8333, 0.2415], ["H", 0.0, 0.3333, 0.2415], ["Si", 0.8532, 0.8447, 0.7739], ["O", 0.1948, 0.701, 0.6927], ["Si", 0.3273, 0.0063, 0.9063], ["O", 0.4172, 0.9221, 0.7897], ["O", 0.55, 0.7325, 0.7414], ["O", 0.7075, 0.6052, 0.7026], ["Si", 0.6809, 0.8996, 0.7366], ["Si", 0.0535, 0.1575, 0.7809], ["O", 0.6733, 0.688, 0.6407], ["O", 0.4749, 0.1329, 0.9195], ["O", 0.9182, 0.5632, 0.9233], ["O", 0.8261, 0.8919, 0.7441], ["O", 0.6783, 0.0105, 0.7597], ["O", 0.0573, 0.5991, 0.8659], ["O", 0.6459, 0.5702, 0.8197], ["Si", 0.5859, 0.6708, 0.8083], ["O", 0.6538, 0.0345, 0.9201], ["O", 0.4551, 0.5765, 0.7867], ["Si", 0.1082, 0.795, 0.6912], ["O", 0.825, 0.6223, 0.861], ["O", 0.1719, 0.8583, 0.966], ["Si", 0.2664, 0.6694, 0.666], ["O", 0.8756, 0.7072, 0.7742], ["O", 0.5267, 0.4405, 0.8654], ["O", 0.7083, 0.3774, 0.8366], ["O", 0.1581, 0.137, 0.8529], ["O", 0.8864, 0.5062, 0.715], ["Si", 0.5083, 0.1781, 0.6094], ["Si", 0.3121, 0.1537, 0.7958], ["Si", 0.6325, 0.8845, 0.9075], ["O", 0.3078, 0.605, 0.8722], ["La", 0.311, 0.379, 0.8439], ["O", 0.3458, 0.8217, 0.8415], ["O", 0.649, 0.3171, 0.5957], ["Si", 0.8274, 0.4652, 0.9501], ["Si", 0.9403, 0.4382, 0.7375], ["O", 0.5241, 0.5286, 0.596], ["O", 0.9927, 0.0174, 0.5953], ["Si", 0.6079, 0.1371, 0.9372], ["O", 0.0878, 0.4225, 0.9013], ["O", 0.994, 0.16, 0.6407], ["O", 0.4866, 0.2118, 0.695], ["O", 0.3228, 0.0472, 0.8743], ["La", 0.2274, 0.315, 0.652], ["Si", 0.4078, 0.6148, 0.7573], ["O", 0.8468, 0.1615, 0.5949], ["O", 0.9934, 0.6507, 0.8157], ["O", 0.2065, 0.2264, 0.7998], ["O", 0.6791, 0.809, 0.9661], ["O", 0.2861, 0.5307, 0.6709], ["O", 0.9716, 0.4761, 0.9674], ["O", 0.1878, 0.2679, 0.7009], ["O", 0.3615, 0.1754, 0.5971], ["O", 0.0206, 0.5203, 0.5951], ["La", 0.4857, 0.992, 0.6897], ["O", 0.8178, 0.2718, 0.7437], ["O", 0.6635, 0.9315, 0.7055], ["O", 0.293, 0.8444, 0.9087], ["O", 0.3037, 0.6809, 0.7621], ["Si", 0.6703, 0.6747, 0.6087], ["O", 0.3274, 0.6708, 0.9672], ["O", 0.7601, 0.2939, 0.9326], ["La", 0.242, 0.0803, 0.7203], ["O", 0.7979, 0.918, 0.9069], ["Si", 0.1632, 0.6625, 0.6076], ["Si", 0.9867, 0.6749, 0.8482], ["O", 0.1851, 0.0093, 0.9218], ["O", 0.491, 0.5278, 0.9661], ["O", 0.5198, 0.1918, 0.6426], ["Si", 0.3972, 0.9537, 0.8206], ["O", 0.8503, 0.6391, 0.9663], ["O", 0.4714, 0.2673, 0.8081], ["O", 0.5026, 0.0319, 0.597], ["O", 0.1363, 0.3019, 0.5969], ["O", 0.7274, 0.4179, 0.6702], ["O", 0.8243, 0.146, 0.9683], ["O", 0.5281, 0.0483, 0.9655], ["O", 0.27, 0.0128, 0.8208], ["O", 0.504, 0.7, 0.8336], ["O", 0.0744, 0.844, 0.7202], ["O", 0.6988, 0.2312, 0.7912], ["O", 0.6688, 0.815, 0.5947], ["Si", 0.1944, 0.0122, 0.8531], ["O", 0.3324, 0.4688, 0.7392], ["Si", 0.5526, 0.3136, 0.6681], ["O", 0.106, 0.3886, 0.8465], ["O", 0.4312, 0.8002, 0.6621], ["Si", 0.1238, 0.4931, 0.8711], ["La", 0.9535, 0.2033, 0.9319], ["O", 0.0655, 0.8468, 0.8564], ["Si", 0.179, 0.009, 0.9551], ["O", 0.6684, 0.6215, 0.9252], ["La", 0.5644, 0.6656, 0.6799], ["Si", 0.7791, 0.1741, 0.7708], ["Si", 0.4316, 0.7513, 0.8575], ["Si", 0.9999, 0.6688, 0.7822], ["O", 0.3089, 0.1015, 0.7663], ["O", 0.1623, 0.649, 0.6401], ["O", 0.3763, 0.9288, 0.7347], ["O", 0.3156, 0.151, 0.9674], ["Si", 0.6117, 0.2458, 0.8165], ["O", 0.8092, 0.6679, 0.5954], ["O", 0.4688, 0.4003, 0.6618], ["O", 0.7172, 0.8116, 0.7942], ["O", 0.9959, 0.9872, 0.7859], ["O", 0.9248, 0.1929, 0.7869], ["O", 0.234, 0.9496, 0.6785], ["Si", 0.1734, 0.3479, 0.7274], ["La", 0.8912, 0.7602, 0.916], ["Si", 0.5817, 0.6668, 0.9461], ["O", 0.139, 0.3216, 0.9646], ["O", 0.5586, 0.8621, 0.877], ["Si", 0.9821, 0.1532, 0.6086], ["O", 0.5408, 0.091, 0.8323], ["O", 0.1555, 0.8015, 0.774], ["Si", 0.8169, 0.5586, 0.6906], ["O", 0.9567, 0.6901, 0.675], ["O", 0.0251, 0.9982, 0.9648], ["O", 0.1657, 0.8076, 0.5958], ["O", 0.9721, 0.5231, 0.7668], ["O", 0.1093, 0.2131, 0.7501], ["La", 0.187, 0.6335, 0.9324], ["O", 0.077, 0.4244, 0.7268], ["Si", 0.6694, 0.4994, 0.8479], ["O", 0.6753, 0.3721, 0.9688], ["O", 0.5136, 0.7389, 0.9245], ["O", 0.3077, 0.663, 0.5956], ["Si", 0.3141, 0.84, 0.7624]]}, "definitions": "The barrier for holes is the channel's valence edge less the insulator's, and that for electrons is the insulator's conduction edge less the channel's. By our own rule, the glass's valence edge passes over one filled level for every 20 anions, which in oxides usually puts it 0.2 to 0.7 eV under the highest, and with nitrogen can put it further. Its conduction edge passes over up to as many empty levels that are spread over fewer than ten atoms.", "notes_on_the_results": {"known_limit": "Against 12 measured cases on GaN and SiC, ten of this method's conduction edges were within about 0.8 eV, as often high as low. MgO's was about 3 eV too low, and that of an oxide of Al and Ti 1.5 eV too high. So a change in the barrier for electrons between insulators was no better than predicting none. "}, "run_times": ["r²SCAN and HSE06 on the channel's crystal (8 atoms): 8 s on 16 vCPUs (Intel Xeon).", "melt, quench and vibrations of the glass with PET-MAD, 6 runs (116 atoms): 2,178 to 2,872 s each on 4 vCPUs (AMD EPYC).", "r²SCAN relaxation of the glass in the DFT code, 6 runs (116 atoms): 149 to 492 s each on 16 vCPUs (AMD EPYC).", "levels of the glass in the DFT code, once with HSE06 and twice with dielectric-dependent PBE0, 6 runs (116 atoms): 288 to 485 s each on 16 vCPUs (AMD EPYC, Intel Xeon).", "melt and quench of the insulator on the channel with PET-MAD, 10 runs (296 atoms): 1,077 to 1,782 s each on 16 vCPUs (AMD EPYC).", "r²SCAN relaxation of the stack in the DFT code, 10 runs (392 atoms): 260 to 759 s each on 16 vCPUs (AMD EPYC, Intel Xeon)."]}